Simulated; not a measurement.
{"formula": "UPt3", "space_group": "P6_3/mmc", "property": "magnetic ground state among collinear orders", "method": {"name": "r²SCAN", "program": "dft", "known_error": "On compounds of Ce, Yb and the actinides in our tests, it told rightly whether a magnet has a net moment or is an antiferromagnet in 29 of 41, and gave moments to 30 of 43 that have no magnetic order."}, "notes": ["The moments are spins alone, and a site's is that within a sphere whose radius is about 0.4 of its atom's shortest bond.", "The values with spin–orbit coupling rest on a further run, with no atom moved and the spins started along c. All the others leave it out.", "The polarisation is averaged over about 0.1 eV.", "A partly filled 5f shell has several states in r²SCAN, and a calculation can end in one that is up to 0.1 eV per atom above the lowest, with another gap and another ranking of the magnetic orders. In our tests, r²SCAN's volumes for metals with moments on uranium ran from 4% too small to 7% too large.", "The moments on uranium are the spins alone, without the orbital moment, which opposes the spin and is usually as large or larger. The real moments on uranium, and their order, may be quite different, and in many such metals they vanish.", "DFT can miss strong correlation in the 5f bands of uranium, so the real states at the Fermi level may be quite different.", "r²SCAN can give a metal moments that are too large, or that the real one lacks, and can choose the wrong order."], "caution": "Some of these results are doubtful; see the notes after them.", "values": {"magnetic_order": "ferromagnetic", "kind_of_order_is_decided_in_this_method": true, "net_moment_μB_per_formula_unit": 1.89, "magnetisation_T": 0.31, "site_moments_μB": {"U": 1.74}, "spin_polarisation_at_fermi_level_percent": 77, "with_spin_orbit": {"sizes_of_spin_moments_μB": {"U": 1.49}, "net_spin_moment_μB_per_formula_unit": 1.5}, "without_it_on_the_same_k_points": {"sizes_of_spin_moments_μB": {"U": 1.77}, "net_spin_moment_μB_per_formula_unit": 1.97}, "list_of_orders": [{"order": "parallel spins", "energy_meV_per_magnetic_atom": 0}, {"order": "spins opposed in 1/3 of the U–U pairs at 4.15 Å and 2/3 at 5.77 Å", "energy_meV_per_magnetic_atom": 15.3}, {"order": "spins opposed in half of the U–U pairs at 4.15 Å and 2/3 at 5.77 Å", "energy_meV_per_magnetic_atom": 23}, {"order": "spins opposed in half of the U–U pairs at 4.15 Å and none at 5.77 Å", "energy_meV_per_magnetic_atom": 31}, {"order": "spins opposed in all of the U–U pairs at 4.15 Å and none at 5.77 Å", "energy_meV_per_magnetic_atom": 35}]}, "measured": ["The measured magnetic order is antiferromagnetic, k = (1/2, 0, 0), with tiny moments, by neutron diffraction (quoted by Keizer et al., arXiv:cond-mat/9903328, 1999).", "The measured ordered moment of its U atoms is 0.018 μB, at the superconducting transition, by neutron diffraction, on a single crystal (quoted by Keizer et al., arXiv:cond-mat/9903333, 1999). In U the orbital moment opposes the spin and is often the larger, so the measured moment can't be compared with a calculated spin, and any nearness of the two is chance.", "A real order can be non-collinear, or repeat over a longer distance than any of the few arrangements that are calculated.", "An ordered moment that is measured by neutrons includes the orbital part, and in an antiferromagnet is lowered by zero-point fluctuations of the spins, while a calculated one is the spin within a sphere.", "Measured: ordered moment 0.02 μB (for U, neutron scattering).", "Measured: ordered moment 0.02 μB (MgCd3 type, for U, approximate value, neutron diffraction)."], "structure": {"cell": {"a": 5.773, "c": 4.941}, "sites": [["U", "2c", "1/3", "2/3", 0.25], ["Pt", "6h", 0.8369, 0.6738, 0.25]], "relaxed_in": "r²SCAN", "starting_structure": "a measured one from the Crystallography Open Database"}, "ground_state": {"method": "r²SCAN", "program": "dft", "energy_above_hull_meV_per_atom": 0}, "notes_on_the_results": {"notes": ["By their coarse meshes of k-points, the list's energies can be several meV off.", "This is the lowest state found from seven collinear starts. The list's distances and energies, per U, are from rougher runs with fewer k-points, on the structure relaxed from parallel spins. With the two compared states relaxed and with the full k-points, the best other state lies 14.2 meV per U higher. The list leaves out further states, from +82 up.", "Spin–orbit coupling takes the ground state's density of states at the Fermi level from 1.11 to 0.88 per eV per atom. So large a change may come from a sharp peak, and is then unreliable."]}}